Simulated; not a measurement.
{"formula": "As2Se3", "space_group": "C2/m", "property": "point defect", "of": {"defect": "Ge on As's site", "site": ["As", "4i", 0.2955, 0, 0.8623]}, "method": {"name": "DD-RSH-CAM supercell at one k-point, with the atoms relaxed from where r²SCAN+rVV10 left them after a search in PBEsol, and corrected for its size, with r²SCAN+rVV10's changes of energy in a larger supercell of 100 atoms", "program": "VASP 6.6.1, with our DFT code for the band gap and the permittivities, and pydefect 0.10.1 for the correction", "known_error": "Seventeen donors' levels were 0.19 eV from measured ones on average, but the six deeper than 0.1 eV were 0.4 off and the worst 1.7; those tests had no larger supercell and no relaxation in the hybrid."}, "notes": ["Only the nearest neighbours are listed, so longer bonds may be left out. An element's sites are numbered in the order in which the structure lists them.", "The remaining notes are on the crystal's structure and ground state.", "The measured crystal that matches it was made under high pressure, and may be only metastable at normal pressure.", "A real form can lie above another if it is made at high pressure or temperature. DFT can also misrank two forms, as r²SCAN puts rutile above anatase, and hcp Co above bcc."], "caution": "Some of these results are doubtful; see the notes after them.", "values": {"host_band_gap_eV": 0.91, "stable_charges": [1, 0, -1], "transition_levels": [{"charges": "+1/0", "above_valence_band_eV": 0.5, "below_conduction_band_eV": 0.41}, {"charges": "0/-1", "above_valence_band_eV": 0.51, "below_conduction_band_eV": 0.4}], "capture_of_a_carrier": {"charge_before": -1, "captures": "hole", "zero_phonon_line_eV": 0.51, "relaxation_energy_eV": 0.23, "mean_phonon_energy_meV": 18, "huang_rhys_factor": 12.7, "classical_barrier_to_nonradiative_capture_eV": 0.09, "emission_peak_if_radiative_eV": 0.28, "emission_width_at_300_K_eV": 0.26}}, "structure": {"cell": {"a": 13.679, "b": 3.734, "c": 9.503, "beta": 94.74}, "sites": [["As", "4i", 0.1154, 0, 0.4328], ["As", "4i", 0.2955, 0, 0.8623], ["Se", "4i", 0.1309, 0, 0.9661], ["Se", "4i", 0.2728, 0, 0.3346], ["Se", "4i", 0.4665, 0, 0.7111]], "relaxed_in": "r²SCAN+rVV10", "starting_structure": "a measured one from the Crystallography Open Database"}, "ground_state": {"method": "r²SCAN+rVV10", "program": "our DFT code", "energy_above_hull_meV_per_atom": 14, "magnetic_order": "none"}, "notes_on_the_results": {"notes": ["Charges from +1 to −1 were calculated, in a supercell of 50 atoms whose images lie 9.5 Å apart. There, at one mean-value k-point, away from Γ, VASP relaxed 26 defect structures with PBEsol, and then, with r²SCAN+rVV10, the best at each charge that the defect held. A relaxation stops, often at its first step in the second functional, once it is predicted to gain under 4 meV more in the first or 8 meV in the second, and that gain is counted. One that runs out of steps may have up to 50 meV left. The size correction (after Kumagai and Oba) uses a static permittivity of 13 to 99 by axis. Each of two sites of As had its own search through the charges. The numbers here are for the site As2, on which the defect costs least in r²SCAN+rVV10, to within 0.05 eV, at a charge of +1.", "VASP then relaxed the perfect cell and three of the defect's structures in DD-RSH-CAM, on the same lattice but without dispersion forces. The perfect cell's atoms moved by up to 0.05 Å, which gained 0.19 eV, and the defect's structures were given the same moves beforehand. The valence-band top is the perfect cell's highest level, moved by r²SCAN's step from its k-point to the true top. The gap of 0.91 eV is DD-RSH-CAM's by our DFT code on r²SCAN's structure, less the 0.06 eV by which relaxing narrowed it at the cell's k-point. DD-RSH-CAM's share of exact exchange falls from 100% at short range to 6% at long range, which is the inverse of the crystal's electronic permittivity, and is half way between at 0.4 Å.", "With r²SCAN+rVV10, VASP also relaxed the states that are stable or nearly so in a larger supercell, of 100 atoms whose images lie 13.7 Å apart, and corrected them likewise. That changed their energies by +0.09 eV at +1, +0.05 eV at 0 and +0.06 eV at −1. DD-RSH-CAM wasn't run in that cell, and its energies at those charges are given the same changes.", "As the Fermi level rises through the gap, the defect's charge goes from +1 to 0, then −1. (+1/0) lies 0.50 eV above the valence-band top and 0.41 eV below the conduction-band bottom. (0/−1) lies 0.51 eV above the valence-band top and 0.40 eV below the conduction-band bottom.", "Counting from the valence-band top, the study from r²SCAN+rVV10's energies, in HSE06's gap of 1.1 eV, has (+1/0) at 0.42 eV; (0/−1) at 0.49 eV. That puts (+1/0) 0.64 eV and (0/−1) 0.57 eV below HSE06's conduction-band bottom.", "At a charge of −1, it has 6 Se at 2.63 to 2.80 Å, where As had 6 Se at 2.50 to 2.82 Å. At a charge of 0, with one unpaired electron and 36% of the atoms' spin on one Ge and one Se, it has 6 Se at 2.53 to 2.72 Å, where As had 6 Se at 2.50 to 2.82 Å. At a charge of +1, it has 6 Se at 2.46 to 2.61 Å, where As had 6 Se at 2.50 to 2.82 Å.", "The defect's own relaxation in DD-RSH-CAM gained 0.02 eV at +1, 0.02 eV at 0 and 0.02 eV at −1.", "At a charge of −1 the defect can capture a hole from the valence-band top, which frees 0.51 eV. The atoms then move, by 2.6 amu^½ Å in mass-weighted distance, and give 0.23 eV to phonons, so the emission peaks at 0.28 eV. Of that relaxation, 0.06 eV is the correction for the cell's size, mostly for the ions' polarisation beyond it. The motion and its forces are only those within the cell. By the forces that set off that motion, the phonons' mean energy is 18 meV, and so the Huang–Rhys factor is 13. That makes the band 0.15 eV wide at half its height in the cold, and 0.26 eV at 300 K. The two states' parabolas cross 0.09 eV up, which is the classical barrier to capture without light. Any error in DD-RSH-CAM's gap passes into these energies. Stiff modes rule the phonons' mean energy, so the Huang–Rhys factor is a lower bound. This hybrid's light wasn't checked against measurement.", "The levels on the other site are only for information, and are from r²SCAN+rVV10's energies in the first supercell, counted from HSE06's valence-band top. On As1 it costs 0.16 eV less in mid-gap, and has (+1/−1) at 0.14 eV.", "The charge 0 is stable by only 0.01 eV, which is within this method's error, so it may not be stable at all.", "The remaining notes are on the crystal's structure and ground state.", "The crystal lies 14 meV per atom above another structure of this formula, a measured one (COD 9011471) in space group P2_1/c, whose strongest bonds, judged by their lengths, form layers.", "At its size, the gap in r²SCAN+rVV10 is typically 20 to 40% too narrow, by our tests, and can be under half the real one."]}, "run_times": {"this_property": ["Our DFT code, r²SCAN DFPT permittivity and Born charges with their ground state (10 atoms, 108 k-points, 450-point k-mesh for the density and further k-points of its own for the field's response): 2.3 min on 16 vCPUs (AMD EPYC).", "Our DFT code, RPA@r²SCAN dielectric matrix at one q-point with its ground state (10 atoms, 3 k-points, 1,009 empty bands, 150 eV screening cutoff): 18 s on 16 vCPUs (AMD EPYC).", "Our DFT code, DD-RSH-CAM single point (10 atoms, 81 k-points): 1.9 min on 16 vCPUs (AMD EPYC).", "Our DFT code, DD-RSH-CAM's screened stand-in single point with band energies (10 atoms, 81 k-points, bands at 11 k-points): 4.8 min on 16 vCPUs (AMD EPYC).", "Our DFT code, r²SCAN single point, 2 runs (10 atoms): 6 s (40 k-points) and 14 s (160 k-points) on 4 vCPUs (AMD EPYC).", "Our DFT code, r²SCAN single point with band energies, 2 runs (10 atoms, 108 k-points): 7 s (bands at 67 k-points) and 11 s (bands at 157 k-points) on 16 vCPUs (AMD EPYC).", "Our DFT code, r²SCAN single point with band energies, 5 runs (10 atoms): from 9 s (108 k-points, bands at 10 k-points) to 18 s (108 k-points, bands at 55 k-points) on 4 vCPUs (AMD EPYC), summing to 65 s.", "Our DFT code, HSE06 single point with band energies (10 atoms, 81 k-points, bands at 13 k-points): 4.7 min on 16 vCPUs (AMD EPYC).", "Our DFT code, r²SCAN DFPT Γ-point phonons, permittivity and Born charges with their ground state (10 atoms, 108 k-points, 450-point k-mesh for the density and further k-points of its own for the field's response): 3.0 min on 16 vCPUs (AMD EPYC).", "pydefect, finite-size charge corrections, 29 runs: 2 to 3 s each on 4 vCPUs, summing to 81 s.", "Its runs, timed or not, include those on the perfect crystal, and the semilocal search for the defect's structures."]}}